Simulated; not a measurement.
{"formula": "Sr2RhTaO6", "space_group": "Fm-3m", "property": "effective masses", "method": {"name": "r²SCAN without spin–orbit coupling or phonons, as the bare bands' conductivity masses, averaged over each edge's carriers at 300 K", "program": "The DFT code and BoltzTraP2 26.3.1", "known_error": "We have no test on the edges of a gap that may lie between d levels, whose masses depend strongly on the functional."}, "notes": ["The distance to the next band is the least at one k-point, among the states within 0.1 eV of the edge.", "Spin–orbit coupling on its heavy atoms can change the masses markedly.", "The remaining notes are on the crystal's structure and ground state.", "In our tests on compounds of Rh, Ir, Pd, Pt or Au with oxygen or a halogen, the gap in r²SCAN was typically 30 to 50% narrower than HSE06's, which may itself be too wide."], "caution": "Some of these results are doubtful; see the notes after them.", "structure": {"cell": {"a": 7.953}, "sites": [["Sr", "8c", 0.25, 0.25, 0.25], ["Rh", "4a", 0, 0, 0], ["Ta", "4b", 0.5, 0.5, 0.5], ["O", "24e", 0.2529, 0, 0]], "relaxed_in": "r²SCAN", "starting_structure": "a calculated one from the Alexandria database"}, "values": {"electron_mass_mₑ": 0.48, "electron_density_of_states_mass_mₑ": 4.0, "effective_density_of_conduction_states_at_300_K_per_cm3": 2e+20, "conduction_bottom_at": "Γ", "distance_to_the_next_conduction_band_eV": 0.0, "hole_mass_mₑ": 2.1, "hole_density_of_states_mass_mₑ": 11, "effective_density_of_valence_states_at_300_K_per_cm3": 9.8e+20, "valence_top_at": "X", "distance_to_the_next_valence_band_eV": 0.0}, "ground_state": {"method": "r²SCAN", "program": "dft", "energy_above_hull_meV_per_atom": 9, "magnetic_order": "none"}, "notes_on_the_results": {"notes": ["The conduction band comes within 0.02 eV of its bottom at X too.", "Two bands meet at the conduction bottom, to within 5 meV.", "Two bands meet at the valence top, to within 5 meV.", "The gap of these bands, 1.76 eV, is well under HSE06's with spin–orbit coupling, 3.26, but HSE06 can overstate the gaps of such compounds, so either may be the nearer.", "The remaining notes are on the crystal's structure and ground state.", "The crystal lies 9 meV per atom above another structure of this formula, one from our own calculations in space group P2_1/c."]}, "run_times": {"this_property": ["r²SCAN single point with band energies, 3 runs (10 atoms, 4×4×4 k-mesh): from 6 s (bands at 22 k-points) to 12 s (bands at 130 k-points) on 4 vCPUs (AMD EPYC), summing to 24 s.", "r²SCAN single point with band energies, 4 runs (10 atoms, 4×4×4 k-mesh): from 6 s (bands at 240 k-points) to 12 s (bands at 320 k-points) on 16 vCPUs, summing to 38 s.", "BoltzTraP2, band interpolation and Boltzmann transport (10 atoms, 4 bands, 600 irreducible k-points): 18 s on 4 vCPUs (Intel Xeon).", "Together these used 13 vCPU-minutes."]}}